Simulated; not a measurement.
{"formula": "C20H20N6O8Zn", "space_group": "P-1", "property": "orbital make-up of the electronic states", "method": {"name": "r²SCAN+rVV10, with Löwdin's projections of the states", "program": "our DFT code", "known_error": "In our tests on 61 crystals, our DFT code and VASP agreed within 0.05 eV on a centre and 1 point on a share nine times in ten, but another choice of orbitals often changes a share by 10 to 60% of itself, and typically moves a centre by 0.1 eV, or by 0.3 for an early metal's d and 0.7 for a metal's p."}, "notes": ["Our DFT code projects the states on free atoms' orbitals, made orthogonal by Löwdin's method, and our own script averages over energy, so counts and shares are approximate.", "A shell's centre is the mean energy of the middle 80% of its filled states, over all its element's atoms, and its marks are the means around their 10% and 90% points. Its count includes its share of the bonds, so a formally empty shell has one too.", "What a shell has below the lowest energy that is counted, as in the 2s bands of N, O and F, is left out, so its count can be short.", "In our tests against measurement (in arXiv:1505.05245 and arXiv:2007.11150), r²SCAN put the d states of Zn and Cd 1.6 to 3.2 eV too high.", "Energies are from the valence-band top, and states are counted down to −12 eV, or −17 for Zn 3d. A shell may have gaps between its marks, so its centre is a mean and needn't be a level. Weight in a distant band can pull a mark far out, and the centre too.", "The shares of the highest filled and the lowest empty state are means over any states that are degenerate with them. Those within 0.3 eV can differ, since a flatter band nearby can outweigh that state.", "The rest of the states lies in shells that aren't named, such as most elements' outer s, or in no orbital, as between the atoms. Most metals' empty p shells aren't projected on, so their neighbours' counts and shares take in part of that weight.", "The remaining notes are on the crystal's structure and ground state.", "In a crystal of molecules, the gap in r²SCAN+rVV10 was typically 35 to 45% narrower than by G₀W₀ in our tests."], "values": {"filled_shells": {"Zn 3d": {"electrons_per_atom": 10.0, "centre_eV": -3.71, "lower_mark_eV": -5.1, "upper_mark_eV": -1.6}, "C 2p": {"electrons_per_atom": 2.6, "centre_eV": -5.0, "lower_mark_eV": -9.8, "upper_mark_eV": -1.0}, "O 2p": {"electrons_per_atom": 4.9, "centre_eV": -3.25, "lower_mark_eV": -7.3, "upper_mark_eV": -0.5}, "N 2p": {"electrons_per_atom": 3.6, "centre_eV": -3.71, "lower_mark_eV": -9.6, "upper_mark_eV": -0.2}, "H 1s": {"electrons_per_atom": 0.6, "centre_eV": -6.0, "lower_mark_eV": -9.6, "upper_mark_eV": -2.9}}, "shares_within_0.3_eV_of_the_valence_band_top_percent": {"N 2p": 48, "O 2p": 18, "C 2p": 14, "Zn 3d": 7, "H 1s": 4, "the rest": 9}, "shares_within_0.3_eV_of_the_conduction_band_bottom_percent": {"C 2p": 67, "N 2p": 24, "O 2p": 5, "the rest": 3}, "shares_of_the_highest_filled_state_percent": {"N 2p": 69, "C 2p": 13, "H 1s": 5, "O 2p": 3, "the rest": 11}, "shares_of_the_lowest_empty_state_percent": {"C 2p": 69, "N 2p": 23, "O 2p": 5, "the rest": 3}}, "structure": {"cell": {"a": 6.204, "b": 6.762, "c": 12.774, "alpha": 100.28, "beta": 92.47, "gamma": 113.64}, "sites": [["Zn", "1a", 0, 0, 0], ["C", "2i", 0.0348, 0.1084, 0.2419], ["C", "2i", 0.1303, 0.1495, 0.3475], ["C", "2i", 0.1885, 0.6779, 0.4054], ["C", "2i", 0.2122, 0.6582, 0.2062], ["C", "2i", 0.318, 0.6872, 0.3185], ["C", "2i", 0.3742, 0.2152, 0.3706], ["C", "2i", 0.401, 0.202, 0.1831], ["C", "2i", 0.4447, 0.2711, 0.6579], ["C", "2i", 0.4841, 0.2513, 0.4812], ["C", "2i", 0.4886, 0.7539, 0.7136], ["O", "2i", 0.0111, 0.4256, 0.8138], ["O", "2i", 0.1989, 0.8131, 0.9693], ["O", "2i", 0.2509, 0.2815, 0.9497], ["O", "2i", 0.3557, 0.7226, 0.1399], ["N", "2i", 0.166, 0.1297, 0.1605], ["N", "2i", 0.286, 0.7095, 0.5053], ["N", "2i", 0.3445, 0.2407, 0.5589], ["H", "2i", 0.0026, 0.6483, 0.3947], ["H", "2i", 0.0172, 0.1284, 0.4106], ["H", "2i", 0.1542, 0.9468, 0.7802], ["H", "2i", 0.114, 0.6735, 0.917], ["H", "2i", 0.1675, 0.339, 0.9049], ["H", "2i", 0.2527, 0.7717, 0.0336], ["H", "2i", 0.298, 0.6959, 0.699], ["H", "2i", 0.333, 0.2659, 0.7215], ["H", "2i", 0.3912, 0.2862, 0.9162], ["H", "2i", 0.5019, 0.2183, 0.1156]], "relaxed_in": "r²SCAN+rVV10", "starting_structure": "a measured one from the Crystallography Open Database"}, "ground_state": {"method": "r²SCAN+rVV10", "program": "our DFT code", "energy_above_hull_meV_per_atom": 184, "magnetic_order": "none"}, "run_times": {"this_property": ["Our DFT code, r²SCAN+rVV10 single point with density of states (55 atoms, 60 k-points, 450-point k-mesh for the density of states): 3.2 min on 16 vCPUs (Intel Xeon)."]}}